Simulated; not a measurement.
{"formula": "Y2NiRuGa4", "space_group": "Amm2", "property": "orbital make-up of the electronic states", "method": {"name": "r²SCAN, with Löwdin's projections of the states", "program": "our DFT code", "known_error": "In our tests on 61 crystals, our DFT code and VASP agreed within 0.05 eV on a centre and 1 point on a share nine times in ten, but another choice of orbitals often changes a share by 10 to 60% of itself, and typically moves a centre by 0.1 eV, or by 0.3 for an early metal's d and 0.7 for a metal's p."}, "notes": ["Our DFT code projects the states on free atoms' orbitals, made orthogonal by Löwdin's method, and our own script averages over energy, so counts and shares are approximate.", "A shell's centre is the mean energy of the middle 80% of its filled states, over all its element's atoms, and its marks are the means around their 10% and 90% points. Its count includes its share of the bonds, so a formally empty shell has one too.", "Energies are from the Fermi level, and states are counted down to −12 eV, or −17 for Y 4d, Ga 4s and Ga 4p. A shell may have gaps between its marks, so its centre is a mean and needn't be a level. Weight in a distant band can pull a mark far out, and the centre too.", "Densities of states are of both spins, and are converged to about 5%, except beside narrow peaks and in dips. Those at the Fermi level are averaged over about 0.1 eV, so beside a steep edge they take in its tail.", "The rest of the states lies in shells that aren't named, such as most elements' outer s, or in no orbital, as between the atoms. Most metals' empty p shells aren't projected on, so their neighbours' counts and shares take in part of that weight.", "The d shell of Y is wide enough to take in part of the neighbours' states, so its weight in the filled states and at the Fermi level can be too high."], "values": {"filled_shells": {"Y 4d": {"electrons_per_atom": 2.0, "centre_eV": -2.48, "lower_mark_eV": -6.7, "upper_mark_eV": -0.3}, "Ni 3d": {"electrons_per_atom": 8.8, "centre_eV": -1.9, "lower_mark_eV": -3.0, "upper_mark_eV": -1.0}, "Ru 4d": {"electrons_per_atom": 7.5, "centre_eV": -2.05, "lower_mark_eV": -4.1, "upper_mark_eV": -0.7}, "Ga 4s": {"electrons_per_atom": 1.1, "centre_eV": -6.65, "lower_mark_eV": -9.0, "upper_mark_eV": -2.7}, "Ga 4p": {"electrons_per_atom": 2.2, "centre_eV": -2.9, "lower_mark_eV": -7.0, "upper_mark_eV": -0.5}}, "states_at_the_fermi_level_per_eV_per_atom": 0.67, "mean_states_per_eV_per_atom_in_ranges_from_the_fermi_level": {"−1.5 to 0 eV": 0.77, "−0.3 to 0 eV": 0.62, "0 to 0.3 eV": 0.55, "0 to 1.5 eV": 0.38}, "shares_at_the_fermi_level_percent": {"Ga 4p": 33, "Y 4d": 30, "Ru 4d": 18, "Ni 3d": 10, "Ga 4s": 4, "the rest": 6}, "states_at_the_fermi_level_per_eV_per_atom_of_its_element": {"Y 4d": 0.81, "Ni 3d": 0.51, "Ru 4d": 0.96, "Ga 4s": 0.052, "Ga 4p": 0.44}}, "structure": {"cell": {"a": 6.817, "b": 4.111, "c": 10.148}, "sites": [["Y", "2a", 0, 0, 0], ["Y", "2b", 0.5, 0, 0.1396], ["Ni", "2a", 0, 0, 0.2806], ["Ru", "2b", 0.5, 0, 0.8596], ["Ga", "4c", 0.1867, 0, 0.7167], ["Ga", "4c", 0.2959, 0, 0.4216]], "relaxed_in": "r²SCAN", "starting_structure": "a calculated one from the Open Quantum Materials Database"}, "ground_state": {"method": "r²SCAN", "program": "our DFT code", "energy_above_hull_meV_per_atom": 30, "magnetic_order": "none"}, "notes_on_the_results": {"notes": ["Within 1.5 eV of the Fermi level the density of states, per eV and atom and averaged over about 0.1 eV, is highest (1.20) at the lower end of that range. Within 1.5 eV of the Fermi level it is lowest (0.27) at +0.95 eV."]}, "run_times": {"this_property": ["Our DFT code, r²SCAN single point with density of states (8 atoms, 405 k-points, 2,890-point k-mesh for the density of states): 49 s on 16 vCPUs (AMD EPYC)."]}}